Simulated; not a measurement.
{"formula": "SrP3", "space_group": "C2/m", "property": "point defect", "of": {"defect": "O on P's site", "site": ["P", "8j", 0.1513, 0.2476, 0.987]}, "method": {"name": "DD-RSH-CAM supercell at one k-point, with the atoms held where r²SCAN left them after a search in PBEsol, and corrected for its size", "program": "VASP 6.6.1, with our DFT code for the band gap and the permittivities, and pydefect 0.10.1 for the correction", "known_error": "Seventeen donors' levels were 0.19 eV from measured ones on average, but the six deeper than 0.1 eV were 0.4 off and the worst 1.7."}, "notes": ["Only the nearest neighbours are listed, so longer bonds may be left out."], "caution": "Some of these results are doubtful; see the notes after them.", "values": {"host_band_gap_eV": 0.98, "stable_charges": [1, 0, -1], "transition_levels": [{"charges": "+1/0", "above_valence_band_eV": null, "below_conduction_band_eV": null}, {"charges": "0/-1", "above_valence_band_eV": null, "below_conduction_band_eV": null}]}, "structure": {"cell": {"a": 11.533, "b": 7.442, "c": 8.612, "beta": 103.82}, "sites": [["Sr", "4i", 0.0423, 0, 0.2401], ["Sr", "4i", 0.2933, 0, 0.7234], ["P", "4i", 0.3275, 0, 0.3396], ["P", "4i", 0.4154, 0, 0.1338], ["P", "8j", 0.0976, 0.263, 0.5235], ["P", "8j", 0.1513, 0.2476, 0.987]], "relaxed_in": "r²SCAN", "starting_structure": "a calculated one from the Materials Project"}, "ground_state": {"method": "r²SCAN", "program": "our DFT code", "energy_above_hull_meV_per_atom": 0, "magnetic_order": "none"}, "notes_on_the_results": {"notes": ["Charges from +1 to −1 were calculated, in a supercell of 48 atoms whose images lie 9.9 Å apart. There, at one mean-value k-point, away from Γ, VASP relaxed 14 defect structures with PBEsol, and then, with r²SCAN, the best at each charge that the defect held. A relaxation stops, often at its first step in the second functional, once it is predicted to gain under 4 meV more in the first or 8 meV in the second, and that gain is counted. One that runs out of steps may have up to 50 meV left. The size correction (after Kumagai and Oba) uses a static permittivity of 12.3 to 17.6 by axis. Of three sites it is on the one that is lowest at a charge of +1, by 0.96 and 1.38 eV in PBEsol. Its other charges were started only there, and on another site its levels may differ. Of the four sites that P has, only three were calculated.", "VASP then ran DD-RSH-CAM on three of the defect's structures and on the perfect cell, with the atoms held. Those are the states that were stable in r²SCAN or might become so, and the hybrid hasn't tested any other charge. The valence-band top is the perfect cell's highest level, moved by r²SCAN's step from its k-point to the true top, and the gap of 1.0 eV is DD-RSH-CAM's by our DFT code. DD-RSH-CAM's share of exact exchange falls from 100% at short range to 10% at long range, which is the inverse of the crystal's electronic permittivity, and is half way between at 0.4 Å.", "A carrier is widely spread in the hybrid. In so small a cell its exchange with itself and the size correction then make its level too deep, so that isn't settled. In our tests such acceptors came out 0.15 to 0.35 eV deeper than measured.", "As the Fermi level rises through the gap, the defect's charge goes from +1 to 0, then −1. (+1/0) isn't settled, and came out 0.12 eV above the valence-band top and 0.86 eV below the conduction-band bottom. (0/−1) isn't settled, and came out 0.35 eV above the valence-band top and 0.62 eV below the conduction-band bottom.", "Counting from the valence-band top, the study from r²SCAN's energies, in HSE06's gap of 1.0 eV, has (+1/−1) at 0.19 eV. That puts (+1/−1) 0.78 eV below HSE06's conduction-band bottom.", "At a charge of +1, it has 2 P at 1.71 to 1.81 Å, where P had 2 P at 2.20 to 2.23 Å, and lies 0.6 Å off the site. At a charge of 0, with one unpaired electron and 47% of the atoms' spin on two P, it has 1 P at 1.67 Å, where P had 2 P at 2.20 to 2.23 Å (of which 1 P is now 3.33 Å away), and lies 1.0 Å off the site, and one P atom has moved 1.0 Å towards the defect's site. At a charge of −1, it has 1 P at 1.68 Å, where P had 2 P at 2.20 to 2.23 Å (of which 1 P is now 3.31 Å away), and lies 1.0 Å off the site, and one P atom has moved 1.0 Å towards the defect's site.", "At a charge of −1, DD-RSH-CAM leaves a force of 0.7 eV/Å, net of any in the perfect cell, on an atom, so that state might gain up to some tenths of an eV by relaxing. At a charge of 0 a carrier has a wide orbital, which in so small a cell gains up to 0.19 eV too much by exchange with itself, so it may be bound that much less.", "The remaining notes are on the crystal's structure and ground state.", "At its size, the gap in r²SCAN is typically 20 to 40% too narrow, by our tests, and can be under half the real one."]}, "run_times": {"this_property": ["Our DFT code, r²SCAN DFPT permittivity and Born charges with their ground state (16 atoms, 128 k-points, further k-points of its own for the field's response): 4.1 min on 16 vCPUs (AMD EPYC).", "Our DFT code, RPA@r²SCAN dielectric matrix at one q-point with its ground state (16 atoms, 3 k-points, 1,497 empty bands, 150 eV screening cutoff): 50 s on 16 vCPUs (AMD EPYC).", "Our DFT code, DD-RSH-CAM single point (16 atoms, 48 k-points): 2.4 min on 16 vCPUs (AMD EPYC).", "Our DFT code, DD-RSH-CAM's screened stand-in single point with band energies (16 atoms, 48 k-points, bands at 3 k-points): 3.1 min on 16 vCPUs (AMD EPYC).", "Our DFT code, r²SCAN single point (16 atoms, 30 k-points): 11 s on 4 vCPUs (AMD EPYC).", "Our DFT code, HSE06 single point with band energies (16 atoms, 48 k-points, bands at 3 k-points): 2.3 min on 16 vCPUs (Intel Xeon).", "Our DFT code, r²SCAN single point with band energies (16 atoms, 75 k-points, bands at 4 k-points): 8 s on 4 vCPUs (AMD EPYC).", "Our DFT code, r²SCAN DFPT Γ-point phonons, permittivity and Born charges with their ground state (16 atoms, 128 k-points, further k-points of its own for the field's response): 3.6 min on 16 vCPUs (AMD EPYC).", "pydefect, finite-size charge corrections, 15 runs: 2 to 3 s each on 4 vCPUs (AMD EPYC), summing to 33 s.", "Its runs, timed or not, include those on the perfect crystal, and the semilocal search for the defect's structures."]}}